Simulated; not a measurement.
{"material": "amorphous SiO₂/largely crystalline HfO₂ with an oxide layer of 50% Ba and 50% Nb", "family": "dipole layers between amorphous silica and largely crystalline hafnia", "design": {"dopant": "Ba", "codopant": "Nb", "share": 50}, "added_cations_1e14_per_cm2": {"Ba": 3.63, "Nb": 3.63}, "method": "Learned potentials made this structure. NEP89 quenched the two films, and PET-MAD relaxed them, and then, with every mass set to 25 u, melted the middle of the stack at 5000 K, held it at 3200 K for 4.5 ps, cooled it to 1400 K in 9 ps and then to 100 K, and relaxed it. r²SCAN at 500 eV (PAW, Γ point, dipole correction) then relaxed it for up to 12 steps, towards 0.12 eV/Å. Atoms tagged 0 stayed where the potentials put them, and those tagged 2 moved as one body. The undoped stacks' and crystalline oxides' values were calculated beforehand in the DFT code, with the same PAW files. A threshold shift is the vacuum step of a blank, which is the same stack with a layer of HfO₂, less this stack's.", "check_against_measurements": "This method missed its check: for six elements, differences between mean shifts were 0.32 V off, where 0.25 was allowed and predicting no change gives 0.44. That supports a large change's direction, and not its size. The other quantities are unchecked. No measured shift was compared for Ba. No measured shift was compared for Nb.", "limits": "There is no silicon channel, gate metal or fixed charge, and the layer was put at the interface by hand. The potentials have no explicit long-range electrostatics. PET-MAD's energies favour large dipoles more than r²SCAN's do, so it probably exaggerates differences between layers. The slab's free faces can set its gap. The melt's height is fixed by an assumed volume for each oxide, which the added thickness mostly repeats.", "note": "This is one small glass. Its step scatters from glass to glass by 0.6 to 1.2 V, depending on the layer, so only the mean of many is a prediction. A state's shares are as the DFT code divides it among the atoms, and another division would give other shares.", "zero_of_the_shifts": "The blank only adds HfO₂ to HfO₂, which should shift nothing, yet its vacuum step lies 0.26 ± 0.05 V from that of the stack with no layer, for an unknown cause. So the zero of these shifts is unsure by about that much, and those from the blank were mostly more negative than the measured ones.", "threshold_shift_of_all_cells_V": {"mean": -0.804, "standard_error": 0.074, "cells": 128, "mean_from_the_stack_with_no_layer": -0.539}, "r2SCAN": {"vacuum_step_hafnia_less_silica_eV": -0.892, "slab_gap_eV": 3.256, "highest_filled_state_shares": {"Si": 0.0, "O": 0.95, "Hf": 0.05, "Ba": 0.0, "Nb": 0.0}, "lowest_empty_state_shares": {"Si": 0.01, "O": 0.31, "Hf": 0.04, "Ba": 0.01, "Nb": 0.63}, "threshold_shift_V": 0.27, "largest_force_left_eV_per_angstrom": 0.118, "dopants": {"Ba": {"effective_coordination_number": 5.23, "oxygen_bond_angstrom": 2.728, "share_of_its_oxygens_on_Si": 0.5, "share_of_its_oxygens_on_Hf": 0.4}, "Nb": {"effective_coordination_number": 5.06, "oxygen_bond_angstrom": 1.946, "share_of_its_oxygens_on_Si": 0.45, "share_of_its_oxygens_on_Hf": 0.4}}, "Si_O_Si_bridges": 40, "oxygens_on_one_Si": 16, "O_O_bonds": 0}, "structure_from_the_learned_potentials": {"cell_angstrom": [10.5, 10.5, 30.0], "elements": "Si O O Si Si O O O O Si O O O Si O Si O Si O O O O Si O Si Si Si Si O O Si O O O Si Si Si Si O O O O Si O O O Si O O O O O O O O Si O O O O O O O O O Si O Si O Si O Si O O O Hf O O Hf O Hf Hf Hf O O Hf Hf O Hf O O O Hf O Hf O O O O O Hf Hf O O Hf O Hf O O O O O O Hf Hf O O Hf O O O O O Hf O Hf O O O Hf O Hf O O O Hf Hf O O Hf O O O O Ba O O O O Ba O Nb Ba Nb O O O Nb Nb O O O Ba O O O", "tags": "0111101011101010110111000111001100110100100001010011111111011110001000012122112121212112222112111121222122111121111221221211222222122112121121211111111111111111111111", "positions_angstrom": [[6.169, 8.598, 8.563], [0.653, 10.26, 11.594], [9.789, 3.025, 10.006], [9.681, 9.972, 11.0], [7.555, 2.226, 14.818], [3.147, 6.063, 6.804], [3.323, 6.321, 10.885], [7.966, 6.501, 6.06], [8.836, 9.699, 14.822], [7.043, 4.839, 15.732], [0.857, 1.042, 16.23], [3.481, 0.656, 8.224], [5.235, 8.086, 9.81], [1.668, 5.991, 7.494], [8.597, 9.837, 12.207], [1.436, 3.488, 6.195], [2.452, 9.614, 13.435], [2.235, 10.028, 11.92], [7.749, 8.847, 8.754], [9.158, 2.094, 14.988], [5.045, 1.2, 10.243], [1.091, 7.331, 11.725], [9.06, 3.06, 6.54], [9.16, 4.525, 7.185], [2.323, 1.757, 8.411], [10.023, 4.152, 11.148], [7.356, 5.846, 11.552], [1.586, 6.405, 10.574], [2.502, 4.258, 5.182], [5.231, 5.897, 5.404], [8.65, 7.746, 9.488], [7.069, 3.747, 14.486], [0.892, 1.212, 8.933], [1.892, 6.64, 8.974], [7.855, 10.07, 13.64], [10.494, 2.35, 15.857], [6.396, 6.218, 6.548], [4.126, 7.855, 10.941], [6.425, 4.864, 7.485], [9.197, 1.808, 7.574], [7.313, 6.608, 12.979], [5.918, 7.503, 7.404], [6.14, 3.351, 6.908], [2.119, 2.193, 6.859], [5.834, 2.175, 7.978], [2.935, 2.694, 9.638], [3.899, 4.96, 5.831], [7.19, 1.111, 13.678], [10.445, 3.09, 5.6], [4.702, 3.563, 6.159], [5.884, 5.206, 11.325], [3.073, 9.076, 10.864], [0.731, 5.029, 10.528], [10.492, 3.759, 12.662], [2.914, 1.024, 11.779], [3.795, 2.029, 10.88], [4.358, 3.124, 11.916], [9.139, 0.573, 9.95], [7.493, 2.953, 6.026], [2.437, 4.59, 13.014], [7.644, 6.976, 10.451], [9.797, 8.553, 10.241], [1.039, 3.291, 15.018], [9.209, 6.753, 8.392], [0.376, 6.528, 6.573], [5.028, 0.92, 8.642], [5.924, 4.307, 16.823], [9.854, 1.72, 9.056], [5.696, 10.062, 8.142], [9.309, 6.097, 6.943], [1.32, 4.409, 7.555], [0.99, 4.424, 13.784], [7.377, 10.157, 23.0], [4.396, 7.954, 15.249], [2.123, 2.422, 24.766], [5.627, 3.793, 23.291], [6.69, 6.395, 15.457], [3.046, 10.02, 16.872], [3.879, 6.377, 24.394], [2.429, 9.034, 21.161], [2.127, 3.792, 23.293], [5.512, 2.345, 17.702], [9.126, 9.043, 23.293], [6.754, 1.162, 18.973], [5.63, 5.232, 24.817], [7.129, 2.401, 20.586], [0.57, 5.24, 20.53], [7.376, 7.631, 22.809], [0.379, 6.378, 24.394], [0.374, 7.63, 22.809], [9.127, 7.673, 24.767], [5.301, 6.073, 20.364], [3.95, 10.43, 20.684], [5.629, 10.482, 24.816], [3.902, 7.413, 20.765], [7.649, 6.084, 18.638], [1.738, 2.652, 19.056], [8.499, 4.772, 16.401], [2.124, 7.672, 24.769], [8.888, 8.948, 21.197], [2.126, 9.042, 23.295], [7.379, 6.378, 24.393], [3.872, 7.63, 22.81], [1.089, 0.098, 19.076], [0.377, 1.129, 24.391], [0.377, 10.156, 23.003], [1.548, 8.517, 19.048], [3.825, 8.847, 19.205], [9.383, 6.059, 20.99], [2.135, 4.044, 21.214], [0.373, 2.38, 22.807], [7.328, 8.822, 19.124], [9.886, 3.465, 20.344], [0.528, 1.688, 20.435], [8.714, 7.494, 19.792], [9.127, 10.481, 24.817], [3.87, 2.38, 22.808], [2.296, 1.204, 17.651], [0.379, 4.907, 23.004], [2.128, 10.481, 24.817], [3.813, 2.152, 16.64], [5.624, 2.423, 24.762], [2.096, 6.687, 20.134], [7.277, 10.049, 20.616], [2.13, 5.23, 24.818], [3.877, 1.129, 24.392], [9.124, 2.423, 24.763], [3.877, 4.906, 23.003], [5.625, 7.673, 24.765], [9.127, 3.794, 23.291], [4.051, 1.296, 19.121], [7.378, 1.13, 24.39], [3.876, 10.156, 23.003], [2.423, 1.273, 21.134], [5.506, 3.509, 21.191], [5.626, 9.044, 23.292], [3.626, 2.927, 20.49], [7.372, 2.382, 22.806], [5.414, 8.917, 21.196], [9.043, 4.331, 18.24], [9.128, 5.232, 24.817], [10.137, 8.194, 18.688], [7.378, 4.909, 23.001], [5.684, 9.62, 16.973], [4.315, 0.436, 14.509], [8.568, 4.802, 11.383], [2.219, 7.671, 17.435], [0.181, 5.39, 18.586], [4.84, 5.465, 13.888], [2.309, 5.217, 16.849], [0.73, 5.755, 14.608], [5.827, 5.44, 18.69], [0.417, 8.169, 14.042], [4.256, 8.563, 17.082], [4.82, 6.677, 17.768], [5.745, 0.892, 21.208], [6.488, 9.16, 13.824], [5.832, 7.351, 14.031], [4.191, 4.994, 12.285], [7.189, 3.668, 19.006], [8.781, 1.071, 20.617], [10.002, 2.84, 17.334], [8.451, 10.284, 17.258], [4.476, 3.904, 18.824], [4.765, 7.617, 12.4], [6.773, 1.765, 16.174]]}, "structure_after_r2SCAN": {"cell_angstrom": [10.5, 10.5, 30.0], "elements": "Si O O Si Si O O O O Si O O O Si O Si O Si O O O O Si O Si Si Si Si O O Si O O O Si Si Si Si O O O O Si O O O Si O O O O O O O O Si O O O O O O O O O Si O Si O Si O Si O O O Hf O O Hf O Hf Hf Hf O O Hf Hf O Hf O O O Hf O Hf O O O O O Hf Hf O O Hf O Hf O O O O O O Hf Hf O O Hf O O O O O Hf O Hf O O O Hf O Hf O O O Hf Hf O O Hf O O O O Ba O O O O Ba O Nb Ba Nb O O O Nb Nb O O O Ba O O O", "tags": "0111101011101010110111000111001100110100100001010011111111011110001000012122112121212112222112111121222122111121111221221211222222122112121121211111111111111111111111", "positions_angstrom": [[6.169, 8.598, 8.563], [0.803, 10.24, 11.571], [9.876, 3.029, 10.006], [9.826, 9.959, 10.98], [8.097, 2.044, 14.896], [3.147, 6.063, 6.804], [3.461, 6.306, 10.839], [7.966, 6.501, 6.06], [9.019, 9.424, 14.817], [7.602, 4.712, 15.797], [1.557, 0.967, 16.26], [3.481, 0.656, 8.224], [5.338, 8.075, 9.868], [1.668, 5.991, 7.494], [8.79, 9.704, 12.207], [1.436, 3.488, 6.195], [2.551, 9.64, 13.514], [2.365, 10.064, 12.0], [7.749, 8.847, 8.754], [9.708, 1.792, 15.001], [5.065, 1.186, 10.237], [1.154, 7.247, 11.673], [9.06, 3.06, 6.54], [9.16, 4.525, 7.185], [2.323, 1.757, 8.411], [10.269, 4.096, 11.162], [7.626, 5.842, 11.561], [1.738, 6.327, 10.563], [2.502, 4.258, 5.182], [5.231, 5.897, 5.404], [8.726, 7.802, 9.468], [7.673, 3.591, 14.582], [0.892, 1.212, 8.933], [1.892, 6.64, 8.974], [8.055, 9.896, 13.652], [11.053, 2.165, 15.845], [6.396, 6.218, 6.548], [4.265, 7.808, 11.028], [6.425, 4.864, 7.485], [9.197, 1.808, 7.574], [7.611, 6.558, 13.007], [5.918, 7.503, 7.404], [6.14, 3.351, 6.908], [2.119, 2.193, 6.859], [5.834, 2.175, 7.978], [2.952, 2.683, 9.63], [3.899, 4.96, 5.831], [7.554, 0.986, 13.772], [10.445, 3.09, 5.6], [4.702, 3.563, 6.159], [6.179, 5.149, 11.34], [3.26, 9.064, 11.034], [1.035, 4.876, 10.537], [10.777, 3.681, 12.666], [3.013, 1.07, 11.834], [3.846, 2.063, 10.87], [4.472, 3.212, 11.788], [9.187, 0.594, 10.014], [7.493, 2.953, 6.026], [2.72, 4.681, 13.055], [7.818, 7.046, 10.528], [9.945, 8.618, 10.091], [1.488, 3.161, 14.946], [9.209, 6.753, 8.392], [0.376, 6.528, 6.573], [5.028, 0.92, 8.642], [6.506, 4.187, 16.901], [9.854, 1.72, 9.056], [5.696, 10.062, 8.142], [9.309, 6.097, 6.943], [1.32, 4.409, 7.555], [1.281, 4.347, 13.789], [8.101, 10.051, 23.064], [4.781, 7.739, 15.381], [2.847, 2.316, 24.829], [6.351, 3.687, 23.354], [7.141, 6.24, 15.456], [3.747, 9.951, 17.008], [4.603, 6.271, 24.457], [3.136, 8.904, 21.237], [2.851, 3.686, 23.356], [6.146, 2.223, 17.804], [9.85, 8.937, 23.357], [7.449, 0.987, 19.061], [6.354, 5.125, 24.88], [7.876, 2.266, 20.645], [1.306, 5.036, 20.477], [8.1, 7.525, 22.872], [1.103, 6.272, 24.457], [1.098, 7.524, 22.872], [9.851, 7.567, 24.83], [6.002, 5.95, 20.496], [4.637, 10.316, 20.757], [6.353, 10.376, 24.88], [4.587, 7.289, 20.835], [8.319, 5.892, 18.807], [2.302, 2.518, 19.16], [9.058, 4.752, 16.468], [2.848, 7.566, 24.832], [9.588, 8.828, 21.25], [2.85, 8.936, 23.358], [8.103, 6.272, 24.456], [4.596, 7.524, 22.873], [1.759, -0.046, 19.184], [1.101, 1.023, 24.454], [1.101, 10.05, 23.066], [2.19, 8.378, 19.159], [4.507, 8.73, 19.286], [10.207, 5.948, 21.02], [2.88, 3.931, 21.277], [1.097, 2.274, 22.87], [7.989, 8.653, 19.206], [10.494, 3.322, 20.429], [1.176, 1.528, 20.567], [9.398, 7.349, 19.888], [9.851, 10.375, 24.88], [4.594, 2.274, 22.871], [2.918, 1.131, 17.771], [1.103, 4.801, 23.067], [2.852, 10.374, 24.881], [4.422, 2.081, 16.744], [6.348, 2.317, 24.826], [2.782, 6.556, 20.185], [7.952, 9.905, 20.67], [2.854, 5.124, 24.882], [4.601, 1.023, 24.455], [9.848, 2.317, 24.826], [4.601, 4.8, 23.067], [6.349, 7.566, 24.828], [9.851, 3.688, 23.354], [4.713, 1.196, 19.202], [8.102, 1.023, 24.453], [4.6, 10.05, 23.067], [3.121, 1.143, 21.228], [6.267, 3.4, 21.257], [6.35, 8.938, 23.356], [4.373, 2.795, 20.636], [8.097, 2.276, 22.87], [6.112, 8.8, 21.255], [9.674, 4.183, 18.247], [9.852, 5.126, 24.88], [10.8, 8.011, 18.746], [8.102, 4.803, 23.064], [6.374, 9.356, 16.938], [4.536, 0.344, 14.582], [8.89, 4.876, 11.404], [2.858, 7.581, 17.533], [0.887, 5.146, 18.54], [5.207, 5.33, 13.925], [2.938, 5.225, 16.663], [0.96, 5.626, 14.673], [6.474, 5.291, 18.821], [0.56, 7.992, 13.981], [4.882, 8.434, 17.217], [5.481, 6.556, 17.906], [6.43, 0.79, 21.281], [6.634, 9.057, 13.747], [6.15, 7.176, 14.119], [4.459, 5.058, 12.284], [7.817, 3.475, 19.003], [9.507, 0.924, 20.705], [10.501, 2.651, 17.299], [9.003, 10.087, 17.268], [5.137, 3.78, 18.954], [4.912, 7.344, 12.452], [7.389, 1.625, 16.298]]}, "run_times": ["melt and quench of 2 cells with the learned potential PET-MAD, 64 runs (166 atoms): 2,887 to 5,037 s each on 4 vCPUs (AMD EPYC, Intel Xeon).", "r²SCAN relaxation, 128 runs (166 atoms): 111 to 1,310 s each on 16 vCPUs (AMD EPYC, Intel Xeon).", "HSE06 single point, 4 runs (166 atoms): 377 to 458 s each on 16 vCPUs (AMD EPYC)."]}